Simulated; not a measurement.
{"formula": "BaMg2CoH8", "space_group": "P-3m1", "property": "plasma frequency and Fermi velocity", "method": {"name": "r²SCAN", "program": "The DFT code and BoltzTraP2 26.3.1", "known_error": "In our tests on 28 metals, its plasma frequencies missed the measured ones by 13% in the median and were mostly too high, most of all in the magnets Fe and FeSn, at 1.7 and 2.6 times the measured."}, "notes": ["BoltzTraP2 interpolated the bands from 238 irreducible k-points. The sums over the Fermi surface are at 300 K, without spin–orbit coupling. The plasma frequency is Drude's, unscreened. All electrons are taken to have one mean free path λ, which isn't calculated. Correlations that make electrons heavier are left out."], "structure": {"cell": {"a": 4.482, "c": 7.049}, "sites": [["Ba", "1a", 0, 0, 0], ["Mg", "2d", "1/3", "2/3", 0.382], ["Co", "1b", 0, 0, 0.5], ["H", "2d", "1/3", "2/3", 0.1159], ["H", "6i", 0.1603, 0.8397, 0.6321]], "relaxed_in": "r²SCAN", "starting_structure": "a calculated one, made by putting other elements into a structure from the Materials Project or the Crystallography Open Database and relaxing it with the learned potential PET-OMat"}, "values": {"plasma_frequency_eV": 2.75, "rms_fermi_velocity_1e5_m_per_s": 4.59, "resistivity_times_mean_free_path_1e-16_ohm_m2": 30.1, "lowest_plasma_frequency_eV": 2.73, "highest_plasma_frequency_eV": 2.77, "resistivity_times_mean_free_path_along_best_axis_1e-16_ohm_m2": 30.1, "resistivity_times_mean_free_path_along_worst_axis_1e-16_ohm_m2": 30.2}, "ground_state": {"method": "r²SCAN", "program": "dft", "energy_above_hull_meV_per_atom": 0, "magnetic_order": "none"}, "notes_on_the_results": {"notes": ["The plasma frequency is 2.77 eV in the ab plane and 2.73 along c, with a root mean square of 2.75. On their own k-mesh, these sums have 0.14 states per eV and atom at the Fermi level.", "The resistivity times λ is 30.1 × 10⁻¹⁶ Ω m² in the ab plane and 30.2 along c, with a harmonic mean of 30.1.", "The remaining notes are on the crystal's structure and ground state.", "The ground state's Fermi level lies about 0.8 eV above a gap of about 2.1 eV, with 1 electron between them for every 12 atoms."]}, "run_times": {"this_property": ["r²SCAN single point with band energies (12 atoms, 450 k-points, bands at 82 k-points): 6 s on 4 vCPUs (AMD EPYC).", "r²SCAN single point with band energies, 2 runs (12 atoms, 450 k-points): 12 s (bands at 320 k-points) and 14 s (bands at 238 k-points) on 16 vCPUs (Intel Xeon).", "BoltzTraP2, band interpolation and Boltzmann transport, 2 runs (12 atoms, 2 bands): 4 s (82 irreducible k-points) and 4 s (238 irreducible k-points) on 4 vCPUs (AMD EPYC).", "Together these used 7.9 vCPU-minutes."]}}